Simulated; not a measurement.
{"fragment": "CH2CCHN", "formula": "C3H3N", "face": "θ-CuAl₂(101)", "about": "Part of a network of reactions for the thermal atomic layer deposition of CuAl2 on itself. The slab was cut from the crystal at rev-vdW-DF2's lattice (a = 6.044, c = 4.870 Å), and is 6.3 Å thick, with its lowest 42% of atoms held and Al and Cu outermost. In rev-vdW-DF2 its surface energy is 20% above that of the lowest face that was tried, (001), at chemical potentials midway between those of the film's equilibria with its two neighbouring solids. In rev-vdW-DF2's tests of this slab with Cl, CO and an adatom, a finer k-mesh than the energies' moved an energy of adsorption by up to 0.03 eV (2.5%), a wider cell (where the site was the same) by 0.01 eV (1.1%), and more held layers by 0.11 eV (10.4%), where the percentages are of those energies' mean size. By rev-vdW-DF2's static energies this ending would take up more Al even at the film's Al-poor limit, so a lone fragment here binds to a face that would probably be partly covered. The film is taken to be this form of the crystal, though it may grow in another, or be amorphous.", "method": "Plane-wave PAW DFT. rev-vdW-DF2 made the structures and vibrations, from starts that learned potentials proposed, and r²SCAN+rVV10, optB88-vdW and RPBE are single points on those structures. optB88-vdW is close kin to rev-vdW-DF2, so their agreement shows little, and RPBE has no dispersion, so it binds large fragments too weakly. A star marks what is adsorbed. Each fragment is alone in its cell on a clean face, where a film that grows is crowded and rough. Energies are electronic, with no zero-point energy unless they say so. The slab is Al48Cu24, with its lowest 30 atoms held, in a cell of 1.41 nm² by 22.5 Å, with a dipole correction. Its k-mesh is 2×2 shifted for structures and 3×3 shifted for energies, which are extrapolated from a Gaussian smearing of 0.2 eV. Each energy had a search for lower electronic states. rev-vdW-DF2's also tested for a magnet, and the other methods have spin only where it found one. Free molecules and solids were relaxed in rev-vdW-DF2 too, in cells and meshes of their own, and each method has one cutoff for them and the slab. Atoms count as bonded within 1.22 times the sum of their covalent radii plus 0.1 Å, and hollows of different stacking aren't told apart. Wavenumbers are with the slab held still, so by the reduced mass the stretch of a bond to one of its atoms is too low, by up to about half where that atom is much the lighter.", "search": "The learned potential PET-MAD relaxed 112 starts, which were made by docking it at random sites. It then tried 64 changes to the lowest. Another learned potential relaxed 144 more starts. DFT relaxed 5 of the proposed structures.", "known_errors": ["Against 9 binding energies of H, O and small molecules on Ru, Rh and Ir, derived from measurements, the mean absolute error was 0.33 eV (29% of the mean size) in rev-vdW-DF2, 0.49 (43%) in r²SCAN+rVV10, 0.33 (29%) in optB88-vdW and 0.29 (25%) in RPBE. In rev-vdW-DF2, all of them were too strong. RPBE's error is mostly that of NH₃ and two alkanes, which it binds too weakly or not at all. In rev-vdW-DF2, 7 differences between them of over 0.2 eV (0.61 on average) were 25% off, and 100% had the right sign. So rev-vdW-DF2 missed our pass mark (0.2 eV and 25%, with differences under 50% off and 85% right in sign). Trends between faces are barely tested. No measured case had a halogen, a precursor or a large ligand, or was on Mo or a compound.", "A random 75 early fragments were searched again, about three times as hard and from another seed. In rev-vdW-DF2 that found a state over 0.1 eV lower (3% of a mean formation energy) in 6 of them, by at most 0.8 eV. The larger ones among them had had about 50 to 65 starts on PET-MAD, where later ones have 112."], "first_starts_that_became_something_else_on_PET-MAD": {"cyclo[C(CH2)CHN]*": 4, "CH2CCN* + H*": 1}, "formation_energy_eV": {"reaction": "3 CH4(g) + NH3(g) → CH2CCHN* + 6 H2(g)", "rev-vdW-DF2": 3.65, "r²SCAN+rVV10": 4.07, "optB88-vdW": 3.51, "RPBE": 5.12, "range": "1.61 eV, 39% of their mean size (0.56 eV without RPBE)", "signs": "agree"}, "in_rev-vdW-DF2": {"bonded": "C to 1 Cu (×2); C to 1 Al and 1 Cu; N to 3 Al", "bonds_to_the_slab_Å": {"C1–Cu(s)": [2.19], "C4–Al(s)": [1.99], "C4–Cu(s)": [2.1], "C5–Cu(s)": [2.33], "N7–Al(s)": [1.93, 2.01, 2.02]}, "own_bonds_Å": {"C1–H2": 1.1, "C1–H3": 1.09, "C1–C4": 1.42, "C4–C5": 1.43, "C5–H6": 1.1, "C5–N7": 1.42}, "bader_charge_e": -2.48, "bader_charges_e": {"C1": -0.16, "H2": 0.03, "H3": 0.03, "C4": -0.67, "C5": 0.21, "H6": 0.02, "N7": -1.94}, "work_function_eV": {"clean": 4.6, "with_it": 4.37}, "d_band_centre_of_the_bonded_atoms_when_clean_eV": -3.3, "largest_move_of_a_slab_atom_Å": 0.77, "wavenumbers_cm-1": "171 217 239 269 336 431 476 511 626 657 760 831 938 1091 1203 1253 1353 1445 2915 3001 3092", "poses_and_their_eV_above_it_on_the_structures_mesh": [["C to 1 Cu (×2); C to 1 Al and 1 Cu; N to 3 Al", 0.0], ["C to 1 Al; C to 1 Al and 1 Cu; N to 3 Al", 0.18], ["C to 1 Cu; C to 1 Al and 1 Cu; C to 1 Al; N to 3 Al", 0.22], ["C to 1 Cu; C to 1 Al and 1 Cu (×2); N to 3 Al", 0.38], ["C to 1 Al; C to 2 Al; C to 1 Al and 1 Cu; N to 2 Al and 1 Cu", 0.73]], "structure_Å": "C1 0.00 0.00 1.81; H2 0.03 -0.87 2.47; H3 0.76 0.76 2.01; C4 -1.17 0.33 1.08; C5 -2.15 -0.69 0.87; H6 -2.15 -1.55 1.56; N7 -3.25 -0.60 -0.01; Cu(s) -0.07 -0.96 -0.17; Al(s) -1.34 1.92 -0.11; Al(s) -2.28 -0.84 -1.76; Al(s) -4.42 0.89 -0.35; Al(s) -4.36 -2.27 -0.06"}, "notes_on_the_results": {"doubts": ["It moves an atom of the slab by 0.77 Å, so it doesn't simply lie on the face as that was cut."]}, "run_times": ["a search for a fragment's poses with the learned potential PET-MAD (79 atoms): 982 s on 16 vCPUs (Intel Xeon).", "relaxations with a learned potential, and not DFT (79 atoms): 19 s on one shared H100.", "rev-vdW-DF2 relaxation of a slab, 6 runs (72 to 79 atoms): 53 to 115 s each on 16 vCPUs (AMD EPYC, Intel Xeon).", "rev-vdW-DF2 single point on a slab, with a search for lower electronic states, 3 runs (72 to 79 atoms): 18 to 276 s each on 16 vCPUs (AMD EPYC, Intel Xeon).", "r²SCAN+rVV10 single point on a slab, with a search for lower electronic states, 2 runs (72 to 79 atoms): 152 to 439 s each on 16 vCPUs (Intel Xeon).", "optB88-vdW single point on a slab, with a search for lower electronic states, 2 runs (72 to 79 atoms): 28 to 79 s each on 16 vCPUs (AMD EPYC, Intel Xeon).", "RPBE single point on a slab, with a search for lower electronic states, 2 runs (72 to 79 atoms): 21 to 73 s each on 16 vCPUs (AMD EPYC, Intel Xeon).", "rev-vdW-DF2 force constants of an adsorbate by finite differences in the DFT code, 2 runs (79 atoms): 193 to 288 s each on 16 vCPUs (AMD EPYC)."]}